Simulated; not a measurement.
{"formula": "Ag8Ge", "space_group": "I4/mmm", "property": "relaxed structure and formation energy", "method": {"name": "r²SCAN", "program": "dft", "known_error": "On alloys and other crystals with few anions or none in our tests, it missed measured formation enthalpies by 0.05 eV per atom and volumes by 1.5% on average. Its competing phases and elements may have used any of our builds. Put on one zero, their energies agreed within 0.13 meV per atom in nine of ten, but about one magnetic run in fifty ended in another state."}, "notes": ["A learned potential took the relaxation's first steps, and DFT finished it. No distortion of lower symmetry was looked for, except any that an order of spins or orbitals brings, so the crystal may be unstable against one.", "The hull is built from a list of measured and predicted phases of these elements, in the same method. Most of those were relaxed by a learned potential and then loosely by DFT, which in a few left the potential's cell as it was.", "In our tests the cohesive energies of 22 transition metals missed by 0.4 eV per atom on average, and a compound carries its elements' errors in proportion.", "The states at the Fermi level are averaged over about 0.1 eV.", "A label such as Ag1 counts that element's sites, in the structure's order.", "The formation energy is relative to fcc Ag and diamond Ge.", "Our list of phases has no other structure of this formula, so none was compared."], "structure": {"cell": {"a": 8.732, "c": 4.085}, "sites": [["Ag", "8h", 0.3338, 0.3338, 0], ["Ag", "8i", 0.3334, 0, 0], ["Ge", "2a", 0, 0, 0]], "relaxed_in": "r²SCAN", "before_relaxation": {"source": "a calculated one from the Alexandria database", "space_group": "I4/mmm", "cell": {"a": 9.056, "c": 3.931}, "sites": [["Ag", "8h", 0.3339, 0.3339, 0], ["Ag", "8i", 0.3339, 0, 0], ["Ge", "2a", 0, 0, 0]]}}, "values": {"formation_energy_eV_per_atom": 0.063, "energy_above_hull_meV_per_atom": 63, "cohesive_energy_eV_per_atom": 2.92, "band_gap_eV": 0.0, "states_at_fermi_level_per_eV_per_atom": 0.25, "unenhanced_sommerfeld_coefficient_mJ_per_K2_per_mol_of_atoms": 0.59, "density_g_per_cm3": 9.98, "volume_Å3_per_atom": 17.3, "magnetic_order": "none", "dimensions_of_bonding": 3, "is_polar": false, "nearest_neighbours_Å": {"Ag–Ag": 2.9, "Ag–Ge": 2.9}, "neighbours": {"Ag1": "2 Ge at 2.90 Å and 10 Ag (6 at 2.90 and 4 at 2.91 Å) [cuboctahedron]", "Ag2": "11 Ag (8 at 2.90 and 3 at 2.91 Å) and 1 Ge at 2.91 Å [cuboctahedron]", "Ge": "12 Ag (8 at 2.90 and 4 at 2.91 Å) [cuboctahedron]"}, "lowest_mixture_of_other_formulas": [{"formula": "Ag", "share_of_atoms": 0.889}, {"formula": "Ge", "share_of_atoms": 0.111}], "energy_above_that_mixture_meV_per_atom": 63}, "notes_on_the_results": {"notes": ["No lower state came from starting with parallel or opposed spins."]}, "run_times": {"relaxation_and_ground_state": ["The learned potential PET-MAD, first guess at the structure, which DFT may not use (9 atoms): 14 s on 4 vCPUs (AMD EPYC).", "r²SCAN single point, 7 runs: from 6 s (9 atoms, 192 k-points, light settings) to 24 s (18 atoms, 96 k-points, spin-polarised, light settings) on 4 vCPUs (Intel Xeon), summing to 84 s.", "r²SCAN single point, 2 runs (18 atoms, 96 k-points, spin-polarised, light settings): 11 to 14 s each on 16 vCPUs.", "r²SCAN relaxation, 2 runs (9 atoms): 7 s (320 k-points, 6 steps) and 12 s (648 k-points, 4 steps) on 16 vCPUs (AMD EPYC).", "r²SCAN single point with band energies (9 atoms, 320 k-points, bands at 145 k-points): 7 s on 16 vCPUs (AMD EPYC).", "Together these used 20 vCPU-minutes."]}}